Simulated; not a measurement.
{"formula": "Ti3CoC", "space_group": "Cmcm", "property": "magnetic moments under pressure", "method": {"name": "r²SCAN, from cells of slightly less and more volume with the shape and atoms relaxed, at 0 K", "program": "dft", "known_error": "In our tests of r²SCAN on three strongly magnetic metals, the net moment's fall with pressure was within 12% of the measured one in two of them, but three times too small in YFe₂, and in 29 crystals whose d ln m/d ln V was 1 or more, another meta-GGA found no magnetic order in half, and typically differed by a factor of two in the rest."}, "notes": ["The remaining notes are on the crystal's structure and ground state.", "r²SCAN puts the magnetic metals Cr, Fe and Co too low in energy beside many of their compounds, so one that has been made can seem unstable, most of all where that element is among its competing phases.", "r²SCAN can give a metal moments that are too large, or that the real one lacks, and can choose the wrong order."], "values": {"log_moment_slope_with_log_volume": 5.47, "hydrostatic_bulk_modulus_GPa": 169}, "structure": {"cell": {"a": 3.047, "b": 10.456, "c": 8.21}, "sites": [["Ti", "4c", 0, 0.0641, 0.25], ["Ti", "8f", 0, 0.3684, 0.061], ["Co", "4c", 0, 0.749, 0.25], ["C", "4a", 0, 0, 0]], "relaxed_in": "r²SCAN", "starting_structure": "a calculated one from the Alexandria database"}, "ground_state": {"method": "r²SCAN", "program": "dft", "energy_above_hull_meV_per_atom": 86, "magnetic_order": "antiferromagnetic"}, "notes_on_the_results": {"notes": ["With 2% less and more volume (steps of 0.02 in ln V), and the shape and atoms relaxed, in the same magnetic order, the pressure changes by +3.55 and −3.23 GPa, which is a bulk modulus of 169 GPa. Each 1% of volume changes a by 0.31%, b by 0.40% and c by 0.29%.", "The integral of the spin density's size, which is 0.33 μB per atom, changes by −10.60% when squeezed and by +11.26% when stretched, so d ln m/d ln V is 5.47."]}, "run_times": {"this_property": ["r²SCAN relaxation in a fixed cell, 6 runs (20 atoms, 360 k-points, spin-polarised): from 41 s (3 steps) to 2.4 min (4 steps) on 16 vCPUs, summing to 8.3 min."]}}